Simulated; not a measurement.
{"formula": "CdFe2AsO4", "space_group": "C2/c", "property": "magnetic ordering temperature, exchange couplings and magnons", "method": {"name": "r²SCAN+U (U = 2.5 eV on Fe) fit to collinear orders' energies, with a classical Monte Carlo", "program": "The DFT code and UppASD 6.0.2", "known_error": "On oxides and fluorides with a U it was mostly too low, and came within a quarter of the measured ordering temperature for 7 of 9 in our first test but only 1 of 11 in a second, where it gave 0.1 to 2 times the measured one, and it was far too high for a ferromagnetic iodide."}, "notes": ["The couplings are from the energies of collinear orders, with the relaxed crystal held. 47 runs were made, in cells of up to 32 atoms. The k-meshes have 50 to 100 points.", "The Curie–Weiss temperature is much rougher than an ordering temperature, and can have the wrong sign where couplings compete.", "With the same couplings, quantum spins S would have mean-field and Curie–Weiss temperatures (S + 1)/S times as large as these classical ones.", "With a U the couplings and magnons may still be too strong. Classical spins order too low, which can hide that in the temperature.", "An element's sites are numbered as they come in the structure.", "The remaining notes are on the crystal's structure and ground state.", "In our tests on oxides, the gap in r²SCAN with a U missed measured ones by 0.5 eV on average, and was about as often too wide as too narrow.", "r²SCAN+U can choose the wrong magnetic order, or give one to a crystal that really has none."], "caution": "Some of these results are doubtful; see the notes after them.", "values": {"neel_temperature_K": null}, "structure": {"cell": {"a": 8.469, "b": 8.846, "c": 6.251, "beta": 124.76}, "sites": [["Cd", "4c", 0.25, 0.25, 0], ["Fe", "4a", 0, 0, 0], ["Fe", "4d", 0.25, 0.25, 0.5], ["As", "4b", 0, 0.5, 0], ["O", "8f", 0.0269, 0.2574, 0.5239], ["O", "8f", 0.2056, 0.012, 0.3767]], "relaxed_in": "r²SCAN+U (U = 2.5 eV on Fe)", "starting_structure": "a calculated one from the Alexandria database"}, "ground_state": {"method": "r²SCAN+U", "program": "dft", "energy_above_hull_meV_per_atom": 351, "magnetic_order": "antiferromagnetic"}, "notes_on_the_results": {"notes": ["These values belong to the calculated collinear order, which may well not be the real one, and another order would have others. With no atom moved, an order that alternates from cell to cell lies 1.1 meV per Fe lower than the order that the search found.", "The fit is too poor for any of the figures below to be given as a value. Such a misfit comes from couplings of more than two spins, from orbitals that are filled differently in different orders, or from longer couplings than could be fitted.", "They are fitted to E = −Σ J e·e over pairs of unit vectors, so a positive J favours parallel spins. There are 7 couplings, out to 5.7 Å, which take in those of longer bonds. Of the couplings, 5 are too small to tell from none, and taken as none. The fit misses the energies by 1.8 meV per spin, where those energies span 16 meV per spin. The spins are Fe1 4.0 and Fe2 4.0 μB, by the orders' net moments.", "The chief couplings in meV, each with the first atom's number of such neighbours and how their spins lie: Fe1–Fe2 +4.64 (2 at 3.06 Å, parallel), −4.03 (2 at 3.41 Å, opposed).", "All of one atom's couplings add up to: Fe1 +17.3, Fe2 +17.3 meV. In such a sum each counts as positive where it favours this order. In the model, parallel spins lie 8.1 meV per spin above this order, with the structure held.", "In the model this order is stable against every small turn, so no spiral, canting or other order lies lower.", "In a classical Monte Carlo (UppASD) it orders at 42 K, against 67 K in mean field. The Curie–Weiss temperature is +4.7 K for these classical spins.", "Magnons, by UppASD's linear spin-wave theory without anisotropy: their band is 13 meV wide, and long waves travel at 2.0 km/s in the fastest direction and 1.4 in the slowest."]}, "run_times": {"this_property": ["r²SCAN+U single point, 47 runs (spin-polarised): from 18 s (16 atoms, 100 k-points) to 3.7 min (32 atoms, 60 k-points) on 16 vCPUs, summing to 67 min.", "UppASD, classical Heisenberg Monte Carlo temperature scan with the model's ground state and spin waves (4 spins and 8 couplings per cell, supercells of some thousands of spins): 26 s on 16 vCPUs (AMD EPYC).", "Together these used 18 vCPU-hours."]}}